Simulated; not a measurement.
{"formula": "RhSbSe", "space_group": "P2_13", "property": "Seebeck coefficient against doping and temperature", "of": {"carriers": "electrons"}, "method": {"name": "Boltzmann equation at a constant relaxation time, on HSE06's bands with spin–orbit coupling, as our own script fitted them to its levels and r²SCAN's", "program": "The DFT code and BoltzTraP2 26.3.1", "known_error": "In our tests on 16 doped crystals with gaps under 1 eV in r²SCAN, it missed 66 measured coefficients by 20 μV/K in the median, and nine in ten by under 70."}, "notes": ["BoltzTraP2 interpolated the bands from 259 k-points that symmetry leaves distinct, and misses further points near the edges by about 2 meV.", "Each mass is that of one parabolic band with as many electrons and the same conductivity or Seebeck coefficient. Those are of the electrons alone, and count the undoped crystal's own among them.", "While one sign of carrier conducts, the coefficient depends on how the relaxation time changes with energy, and not on its length. The second set of values has scattering in proportion to the density of states, which in doped crystals missed measurements by more, nearly always falling short, and sometimes had the wrong sign.", "Doping only moves the Fermi level in the static crystal's bands, which is crude at 10²¹ per cm³. Phonon drag and polarons are left out, and whether the crystal can be so doped or so heated isn't calculated."], "caution": "Some of these results are doubtful; see the notes after them.", "values": {"net_doping_per_cm3": [1e+18, 1e+19, 1e+20, 1e+21], "seebeck_coefficient_microvolt_per_K": {"300 K": [-640, -442, -249, -96], "600 K": [-738, -539, -343, -159], "900 K": [-509, -584, -390, -197]}, "seebeck_coefficient_with_scattering_by_density_of_states_microvolt_per_K": {"300 K": [-600, -402, -213, -67], "600 K": [-688, -490, -295, -120], "900 K": [-258, -532, -342, -156]}, "conductivity_over_relaxation_time_1e18_per_ohm_m_s": {"300 K": [0.016, 0.16, 1.7, 21], "600 K": [0.019, 0.19, 2.0, 22], "900 K": [0.027, 0.21, 2.2, 23]}, "undoped_seebeck_coefficient_microvolt_per_K": {"600 K": 635, "900 K": 365}, "undoped_seebeck_coefficient_with_scattering_by_density_of_states_microvolt_per_K": {"600 K": 841, "900 K": 514}, "undoped_conductivity_over_relaxation_time_1e18_per_ohm_m_s": {"600 K": 0.00032, "900 K": 0.023}, "undoped_carriers_of_each_sign_per_cm3": {"600 K": 3500000000000000.0, "900 K": 2.8e+17}, "fermi_level_above_the_conduction_band_bottom_eV": {"300 K": [-0.13, -0.07, 0.0, 0.13], "600 K": [-0.3, -0.18, -0.06, 0.11], "900 K": [-0.49, -0.32, -0.14, 0.08]}, "conductivity_mass_in_electron_masses": {"300 K": [1.7, 1.7, 1.7, 1.3], "600 K": [1.5, 1.5, 1.4, 1.3], "900 K": [1.3, 1.3, 1.3, 1.2]}, "seebeck_mass_in_electron_masses": {"300 K": [3.1, 3.1, 3.1, 3.4], "600 K": [3.3, 3.3, 3.3, 3.3], "900 K": [3.2, 3.2, 3.2, 3.1]}, "highest_power_factor_over_relaxation_time_1e10_W_per_m_K2_s": {"300 K": 19, "600 K": 56, "900 K": 89}, "doping_at_that_power_factor_per_cm3": {"300 K": 1e+21, "600 K": 1e+21, "900 K": 1e+21}, "seebeck_coefficient_at_that_power_factor_microvolt_per_K": {"300 K": -96, "600 K": -159, "900 K": -197}, "with_a_coefficient_of_at_least_100_microvolt_per_K": {"highest_power_factor_over_relaxation_time_1e10_W_per_m_K2_s": {"300 K": 19}, "doping_at_that_power_factor_per_cm3": {"300 K": 9e+20}, "seebeck_coefficient_at_that_power_factor_microvolt_per_K": {"300 K": -100}}, "gap_of_these_bands_eV": 1.13}, "structure": {"cell": {"a": 6.224}, "sites": [["Rh", "4a", 0.2539, 0.2539, 0.2539], ["Sb", "4a", 0.6271, 0.6271, 0.6271], ["Se", "4a", 0.8713, 0.8713, 0.8713]], "relaxed_in": "r²SCAN", "starting_structure": "a calculated one from the Materials Project"}, "ground_state": {"method": "r²SCAN", "program": "dft", "energy_above_hull_meV_per_atom": 0, "magnetic_order": "none"}, "notes_on_the_results": {"notes": ["The bands are r²SCAN's, corrected by a fit to HSE06's own levels at 46 k-points. Near the edges the fit misses a point that is left out of it by about 6 meV, on average.", "The bands have a gap of 1.13 eV, against a gap of 0.84 eV in r²SCAN with spin–orbit coupling.", "Within 0.3 eV of their bottom, the conduction bands have minima at a point near k = (0.13, 0, 0) (one valley, with one spin), at a point near k = (0.13, 0, 0) (one valley, with one spin, 0.03 eV higher), at a point near k = (0.47, 0.47, 0.47) (one valley, shared by 3 bands, 0.10 eV higher), at Γ (one valley, with one spin, 0.12 eV higher) and further off at other points. Here k is in the reciprocal axes of the conventional cell. Valleys with a barrier of under 15 meV between them count as one. Where the coupling parts the spins, a valley that is named for a point may lie beside it.", "The undoped crystal's own electrons and holes change the coefficient by 10 μV/K or more up to 10¹⁸ per cm³ at 900 K, and the second set's often at heavier doping and lower temperature too. Those values hang on the gap, and on giving electrons and holes the same relaxation time.", "The undoped values hang on the gap, and the coefficient above all on the assumption that electrons and holes have the same relaxation time. At 600 K they hold only for a perfect crystal, since a real one's defects can outnumber so few carriers. At 600 K the coefficient can be tens of μV/K off, since the sums count no state over 18 kT from the Fermi level. At 300 K the gap is too wide for the sums to give them.", "The highest power factor is sought among the dopings of 10¹⁷ to 10²¹ per cm³ that give the coefficient the carriers' own sign, and leave the Fermi level within 0.5 eV of the gap. At 300, 600 and 900 K it is still rising at one of those limits. At 300 K its coefficient is under 100 μV/K in size, so the carriers' own conduction of heat would leave a poor thermoelectric.", "The remaining notes are on the crystal's structure and ground state.", "Without spin–orbit coupling, a narrow gap in r²SCAN of a compound of Sb, Te, Hg or Tl can be too wide as well as too narrow."]}, "run_times": {"this_property": ["r²SCAN+SOC single point with band energies, 9 runs (12 atoms, 5×5×5 k-mesh): from 16 s (bands at 2 k-points) to 64 s (bands at 68 k-points) on 16 vCPUs (AMD EPYC), summing to 5.8 min.", "Gaussian-process model of a hybrid's correction to the bands, 4 runs: 2 s each on 4 vCPUs (AMD EPYC), summing to 8 s.", "HSE06+SOC single point with band energies, 7 runs (12 atoms, 3×3×3 k-mesh, bands at 6 k-points, light settings): 1.8 to 3.5 min each on 32 vCPUs (AMD EPYC), summing to 16 min.", "BoltzTraP2, band interpolation and Boltzmann transport (12 atoms, 18 bands, 259 irreducible k-points): 12 s on 4 vCPUs (AMD EPYC).", "BoltzTraP2, band interpolation and search for valleys (12 atoms, 18 bands, 259 irreducible k-points): 9 s on 4 vCPUs (AMD EPYC).", "Together these used 10 vCPU-hours."]}}